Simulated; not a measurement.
{"series": "CH3C(CH2)NH2* → CH2C(CH2)NH2* + H* on NiSi₂(111)", "what_changes": "the layer that covers the face", "about": "These values are gathered from the members' own records, and the series may have further members that aren't given here. A pair of members is compared in the methods that have both. The methods disagree on it if two put it in opposite orders, each by more than any stated margin, and it's otherwise too close to tell if one is within that margin. Signs are counted likewise. A percentage is null where the mean size is within the margin. Agreement between methods doesn't show that they're right.", "quantities": [{"quantity": "the top above the free molecule, in eV", "methods_and_checks": ["Plane-wave PAW DFT. rev-vdW-DF2 made the structures and vibrations, from starts that learned potentials proposed, and r²SCAN+rVV10, optB88-vdW and RPBE are single points on those structures. optB88-vdW is close kin to rev-vdW-DF2, so their agreement shows little. RPBE has no dispersion, so it binds large fragments too weakly, to the slab and to each other. A star marks what is adsorbed. Energies are electronic, with no zero-point energy unless they say so. PET-MAD ran with D3 dispersion. A covered cell keeps its whole layer, and no barrier to getting through that is counted. Against 15 barriers of small molecules on Ru, Rh, Ir and NiAl, derived from measurements (three are those of functionals that match molecular beams, one of them RPBE), the mean absolute error was 0.41 eV (46% of the mean size) in rev-vdW-DF2, 0.50 (55%) in r²SCAN+rVV10, 0.35 (39%) in optB88-vdW and 0.16 (18%) in RPBE. On average rev-vdW-DF2 put the 7 from the gas 0.56 eV (77%) too low, the 5 splittings on the surface 0.29 eV (31%) too low and the 3 recombinations 0.28 eV (22%) too high. In rev-vdW-DF2, 29 differences between them of over 0.2 eV (0.87 on average) were 58% off, and 86% had the right sign. So rev-vdW-DF2 missed our pass mark (0.2 eV and 25%, with differences under 50% off and 85% right in sign). RPBE met it. Trends between faces are barely tested. No measured case had a halogen, a precursor or a large ligand, or was on Mo or a silicide. That check is of clean faces. Among spectators only two values were checked, water's binding among O on Ru and CO's barrier to burning among O on Rh (with 0.44 of a layer, against the measured 0.5), and the mean absolute error was 0.18 eV (20% of the mean size) in rev-vdW-DF2, 0.33 (37%) in r²SCAN+rVV10, 0.18 (21%) in optB88-vdW and 0.27 (30%) in RPBE. These are too few for a pass."], "members": [{"member": "none", "rev-vdW-DF2": -0.54, "r²SCAN+rVV10": -0.75, "optB88-vdW": -0.57, "RPBE": 0.29}, {"member": "Si*, 18 in the cell, or 15.6 a nm²", "note": "Its own record lists doubts. ", "r²SCAN+rVV10": -0.69, "optB88-vdW": -0.83, "RPBE": 0.22}]}]}